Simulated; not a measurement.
{"formula": "CaCo3Rh3As4", "space_group": "P-6m2", "property": "altermagnetism and spin splitting", "method": {"name": "r²SCAN", "program": "dft", "known_error": "Its classing of a given order agreed with a second analysis for all 137 antiferromagnets in our tests, so it is as sure as the calculated order and structure."}, "notes": ["In the calculated order, spins are parallel out to 2.68 Å, and opposed in all of the Co–Co pairs at 3.76 Å and in 2/3 at 4.33 Å. The real crystal's pattern can be another.", "The remaining notes are on the crystal's structure and ground state.", "r²SCAN puts the magnetic metals Cr, Fe and Co too low in energy beside many of their compounds, so one that has been made can seem unstable, most of all where that element is among its competing phases.", "A non-collinear magnetic order, of which none was calculated, may be lower.", "r²SCAN can give a metal moments that are too large, or that the real one lacks, and can choose the wrong order."], "caution": "The crystal's structure or ground state is in some doubt; see the notes after the results.", "values": {"is_altermagnet": false, "largest_spin_moment_within_a_sphere_μB": 1.32}, "structure": {"cell": {"a": 7.01, "c": 3.765}, "sites": [["Ca", "1a", 0, 0, 0], ["Co", "3k", 0.2057, 0.7943, 0.5], ["Rh", "3j", 0.5322, 0.4678, 0], ["As", "1c", "1/3", "2/3", 0], ["As", "3k", 0.8178, 0.1822, 0.5]], "relaxed_in": "r²SCAN", "starting_structure": "a calculated one from the Open Quantum Materials Database"}, "ground_state": {"method": "r²SCAN", "program": "dft", "energy_above_hull_meV_per_atom": 41, "magnetic_order": "antiferromagnetic"}, "notes_on_the_results": {"notes": ["It isn't an altermagnet, since a translation takes one spin's atoms to the other's, which makes the two spins' bands the same at every k-point. None of the orders that were searched is one.", "The remaining notes are on the crystal's structure and ground state.", "In its magnetic order, a distortion shifts atoms by up to 0.01 Å, which is averaged out in the structure that is given."]}}